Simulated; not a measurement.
{"formula": "Fe6GaAl", "space_group": "P4/mmm", "property": "plasma frequency and Fermi velocity", "method": {"name": "r²SCAN", "program": "The DFT code and BoltzTraP2 26.3.1", "known_error": "In our tests on 28 metals, its plasma frequencies missed the measured ones by 13% in the median and were mostly too high, most of all in the magnets Fe and FeSn, at 1.7 and 2.6 times the measured."}, "notes": ["BoltzTraP2 interpolated the bands from 495 irreducible k-points. The sums over the Fermi surface are at 300 K, without spin–orbit coupling. The plasma frequency is Drude's, unscreened. All electrons are taken to have one mean free path λ, which isn't calculated. Correlations that make electrons heavier are left out.", "These are the figures of the magnetic order that is given, and can change much with that order.", "The remaining notes are on the crystal's structure and ground state.", "r²SCAN puts the magnetic metals Cr, Fe and Co too low in energy beside many of their compounds, so one that has been made can seem unstable, most of all where that element is among its competing phases.", "r²SCAN can give a metal moments that are too large, or that the real one lacks, and can choose the wrong order."], "values": {"plasma_frequency_eV": 3.72, "rms_fermi_velocity_1e5_m_per_s": 4.01, "resistivity_times_mean_free_path_1e-16_ohm_m2": 16.1, "lowest_plasma_frequency_eV": 3.53, "highest_plasma_frequency_eV": 3.81, "resistivity_times_mean_free_path_along_best_axis_1e-16_ohm_m2": 15.1, "resistivity_times_mean_free_path_along_worst_axis_1e-16_ohm_m2": 18.4, "spin_polarisation_of_current_percent": 23}, "structure": {"cell": {"a": 3.658, "c": 7.22}, "sites": [["Fe", "1a", 0, 0, 0], ["Fe", "1b", 0, 0, 0.5], ["Fe", "4i", 0, 0.5, 0.2502], ["Ga", "1c", 0.5, 0.5, 0], ["Al", "1d", 0.5, 0.5, 0.5]], "relaxed_in": "r²SCAN", "starting_structure": "a guess, made by putting other elements into another crystal's structure, and relaxing or resizing it with learned potentials"}, "ground_state": {"method": "r²SCAN", "program": "dft", "energy_above_hull_meV_per_atom": 7, "magnetic_order": "ferromagnetic"}, "notes_on_the_results": {"notes": ["The plasma frequency is 3.81 eV in the ab plane and 3.53 along c, with a root mean square of 3.72.", "The resistivity times λ is 15.1 × 10⁻¹⁶ Ω m² in the ab plane and 18.4 along c, with a harmonic mean of 16.1.", "The mean plasma frequency is 2.92 eV for the majority spin and 2.30 eV for the minority spin, which add in squares. In these sums the two spins have 0.11 and 0.29 states per eV and atom, with root-mean-square velocities of 6.10 and 2.90 × 10⁵ m/s. With one relaxation time, the current's spin polarisation is 23%, in favour of the majority spin."]}, "run_times": {"this_property": ["r²SCAN single point with band energies, 5 runs (8 atoms, 968 k-points, spin-polarised): from 12 s (bands at 90 k-points) to 18 s (bands at 320 k-points) on 16 vCPUs (AMD EPYC), summing to 70 s.", "BoltzTraP2, band interpolation and Boltzmann transport, 3 runs (8 atoms, 12 bands): from 18 s (90 irreducible k-points) to 29 s (495 irreducible k-points) on 4 vCPUs (Intel Xeon), summing to 70 s.", "Together these used 23 vCPU-minutes."]}}